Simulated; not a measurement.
{"subject": "A step of wet etching: the Si–Si bond of SiH(SiH₃)₂–SiH₃, attacked in water by HO₂⁻, as an oxidant, with 1 further water molecule", "context": "The cluster is a free molecule that stands for one site of silicon, with no lattice to hold it. The etchant is met in the SC-1 clean. Clusters and etchants are crossed systematically, so this needn't be a workable etch, and one step's rate isn't a film's etch rate.", "cluster_smiles": "[SiH3][SiH:1]([SiH3])[SiH3:2]", "etchant_smiles": "[O-:3][OH:4]", "numbered_atoms": "1 is the centre, 2 leaves it, and 3 or an atom like it attacks, and parts from 4. Protons on N, O, S and halogens are free to move, so the names are of the starting forms.", "total_charge": -1, "method": {"search": "A learned potential (OrbMol-v2), with a correction for the solvent that we fitted to DFT, searched at random for the complexes, intermediates and saddles, with protons passing directly or by way of the other molecules. It kept only paths on which the named etchant breaks the named bond, though a water may bind the centre too, and which leave the cluster's other bonds whole. So an attack by another of the molecules, on another bond or on a capping group may be faster. Most of that search ran on a quicker network that we taught to copy the potential, which then refined the lowest. All structures are closed shells, so no path by way of radicals, or of the solid's own electrons and holes, was searched.", "structures_and_vibrations": "B3LYP-D4 in PySCF, in a C-PCM continuum of water with SMD's radii (but at least 2 Å for metals), then converged the lowest candidates, followed each saddle downhill to both its ends by relaxations in short steps, and gave the vibrations, by differences of its forces. Its basis is def2-SVP on H to F, and def2-TZVP on heavier atoms without the main groups' f functions, with diffuse functions on N, chalcogens and halogens. Every structure, vibration and energy here is from DFT or beyond. ", "energies": "Final energies are single points by PySCF, in the def2-TZVPD basis with density fitting, in SMD's continuum of water at 25 °C, with SMD18's radii for Br and I and at least 2 Å for each metal. Elements past Kr have def2's scalar-relativistic core potentials, and there is no other relativity, no spin–orbit coupling and no counterpoise correction. The second continuum is C-PCM, with 1.2 times the van der Waals radii (1.32 Å for H, and at least 2.4 Å for metals) and no surface tensions. The values in a vacuum are on the same structures. There most ions with two or more negative charges don't bind their last electrons, which only the basis holds in. CCSD(T) is a composite estimate of its basis limit in a vacuum, with ωB97M-V's solvation energy added: Hartree–Fock in quadruple zeta, MP2's correlation extrapolated from triple and quadruple zeta (both by PySCF), and Psi4's DLPNO-CCSD(T) less its local MP2 in triple zeta, with its normal cut-offs, but for a tight one on pairs and looser ones on triples. The bases are jun-cc-pV(n+d)Z for H, B to F and Al to Cl, cc-pwCVnZ for the d block, and aug-cc-pwCVnZ less its highest diffuse shell for the heavier p block, with core potentials from Cu on. The d block's outer cores and the heavier p block's d shells are correlated, and other cores are frozen. On 14 small reactions of ours, the local approximation was 0.014 eV (0.6% of their mean size) from canonical CCSD(T) on average, and at most 0.04 eV (3%), and bound every complex a little too weakly.", "charges_and_bond_orders": "Charges, Wiberg's bond orders (both in intrinsic atomic orbitals) and frontier levels are ωB97M-V's in SMD. Atoms are numbered by their lines in that point's own structure, and angles are in degrees.", "free_energies": "A free energy adds to each method's energy the zero-point and thermal terms of a rigid rotor and harmonic oscillator, with Grimme's free-rotor entropy for soft modes, at 1 mol/L. Each state is the lowest arrangement that was found for it, with no symmetry number or entropy of conformers, so values are for one bond. Changes of conformer and of hydrogen bonds, the moves of protons away from an intermediate's centre or within the reactants' and products' complexes, and a metal's uptake of water are all taken to be fast.", "barriers_and_rates": "The barrier is the largest rise in free energy along the path, from the separate reactants, their complex, or any intermediate that is reached before that rise's top. B3LYP-D4, with estimated thermal terms, judges which minima off the path are so reached. But where such a minimum seemed deep enough to raise the barrier, and its way in lay within about 30 kJ/mol of that top, ωB97M-V at 25 °C settles it for all methods. Every method's barrier is along the path that is lowest by ωB97M-V, which needn't be its own lowest. Rates are Eyring's, with no tunnelling or recrossing. The continuum is that of pure water at 25 °C at every temperature, which is a rough stand-in for a hot or concentrated bath, and its own entropy is counted in the energy. Bringing molecules together costs a gas's entropy here, so a barrier from the separate reactants probably grows too fast with temperature, by roughly 15 kJ/mol in 100 K, and these rates give no reliable activation energy."}, "known_errors": "These calculations missed their check against measurements, in every method. On 31 measured rates of molecules in water, ωB97M-V's barriers are 13 kJ/mol (17%) off on average, which is over a hundredfold in rate. It orders 49 of 53 clearly different pairs of molecules' rates rightly, but its differences are about as far off as the measured ones are large. Against 19 etch rates of Si, Ge and their compounds, each taken as one site's barrier, it's 27 kJ/mol (30%) off, and orders only 16 of 21 clear pairs rightly, so it doesn't predict selectivities. Its 22 activation energies are 30 kJ/mol (51%) too low on average. No molecule tested an oxidation, fluoride's attack on Si, or any bond of Si or Ge but Si–O, and nothing tested HfO₂, ZrO₂, a low-k film or any III–V compound but AlN. For Si–Si and Si–H bonds, ωB97M-V's barriers are 4 kJ/mol (5%) off on average against five etch rates of silicon, in baths with no oxidant. The continuum alone hydrates a small ion too weakly, so with few waters the separate reactants lie too high, by tens of kJ/mol where there are none, and the levels above them are too low. The barrier can still be much higher, with so little water to carry a proton or hydrate the group that leaves. In our oxidations by peroxides, ωB97M-V is on average 14 kJ/mol (about 12% of the barrier) above CCSD(T) at 100 highest saddles whose O–O is over 1.7 Å, by up to 49, but on average level with it at 292 shorter ones. So a barrier with a long O–O is probably too high, and its choice between two mechanisms with unlike O–O lengths is unreliable. The products' complex is the lowest oxidised form that was found, which may lie further steps beyond the last saddle. In our own tests, three new searches in place of the one, with an earlier and less thorough way of following them up, moved 102 barriers by 4 kJ/mol (6%) on average, 13 of them by over 10, and by at most 26. Converging and vibrating the structures again in a triple-zeta basis on every atom moved 21 smaller cases' barriers by 1.2 kJ/mol (1.4%) on average, and by at most 4. The forces leave out the grid's response. Adding it, on a finer grid, moved 34 structures' free energies by 0.3 kJ/mol on average (0.4% of a typical barrier), and by at most 3.", "separate_reactants": {"about": "The zero of every level is the cluster alone at 1 mol/L, and the etchant together with its waters at 1 mol/L, each in the continuum.", "cluster": {"centre": "Si2", "centre's_charge": -0.0, "centre's_neighbours": [{"atoms": "Si2–Si4", "group": "SiH₃, which leaves", "length_ang": 2.346, "bond_order": 1.0, "charge": 0.41}, {"atoms": "Si2–Si1", "group": "SiH₃", "length_ang": 2.346, "bond_order": 1.0, "charge": 0.41, "angle_from_the_leaving_atom": 110}, {"atoms": "Si2–Si3", "group": "SiH₃", "length_ang": 2.346, "bond_order": 1.0, "charge": 0.41, "angle_from_the_leaving_atom": 110}, {"atoms": "Si2–H8", "group": "H", "length_ang": 1.491, "bond_order": 0.96, "charge": -0.09, "angle_from_the_leaving_atom": 109}], "highest_filled_eV": -9.767, "lowest_empty_eV": 1.078}, "etchant_with_its_waters": {"molecules": "HO₂⁻ + H₂O", "highest_filled_eV": -8.452}}, "mechanism": "oxidation in several steps", "lowest_path_found": [{"point": "the reactants' complex", "molecules": "Si₄H₁₀ + HO₂⁻ + H₂O", "free_energy_at_25_C_kJ_per_mol": {"ωB97M-V": 28.1, "PBE0-D3(BJ)": 35.0, "r²SCAN-D4": 27.9, "LC-ωPBE-D3(BJ)": 35.5, "CCSD(T)": 33.3, "ωB97M-V in C-PCM": 18.1}, "energy_without_thermal_terms_by_ωB97M-V_kJ_per_mol": -26.4, "centre": "Si2", "centre's_charge": 0.04, "centre's_neighbours": [{"atoms": "Si2–Si4", "group": "SiH₃, which leaves", "length_ang": 2.33, "bond_order": 0.99, "charge": 0.44}, {"atoms": "Si2–Si1", "group": "SiH₃", "length_ang": 2.341, "bond_order": 1.0, "charge": 0.42, "angle_from_the_leaving_atom": 112}, {"atoms": "Si2–Si3", "group": "SiH₃", "length_ang": 2.345, "bond_order": 1.0, "charge": 0.41, "angle_from_the_leaving_atom": 112}, {"atoms": "Si2–H11", "group": "H", "length_ang": 1.502, "bond_order": 0.92, "charge": -0.14, "angle_from_the_leaving_atom": 109}]}, {"point": "saddle 1", "what": "Between the two ends of its descents, Si4–O5 forms.", "unstable_mode_per_cm": "58i", "that_mode_mostly_changes": ["Si4–O5"], "free_energy_at_25_C_kJ_per_mol": {"ωB97M-V": 26.6, "PBE0-D3(BJ)": 31.7, "r²SCAN-D4": 25.8, "LC-ωPBE-D3(BJ)": 33.6, "CCSD(T)": 32.0, "ωB97M-V in C-PCM": 14.5}, "energy_without_thermal_terms_by_ωB97M-V_kJ_per_mol": -28.9, "note": "By ωB97M-V, with the thermal terms, it lies under a neighbouring minimum, and so is no barrier from that side.", "centre": "Si2", "centre's_charge": 0.02, "centre's_neighbours": [{"atoms": "Si2–Si4", "group": "SiH₃(O), which leaves", "length_ang": 2.33, "bond_order": 0.98, "charge": 0.47}, {"atoms": "Si2–Si1", "group": "SiH₃", "length_ang": 2.344, "bond_order": 1.0, "charge": 0.41, "angle_from_the_leaving_atom": 111}, {"atoms": "Si2–Si3", "group": "SiH₃", "length_ang": 2.345, "bond_order": 1.0, "charge": 0.41, "angle_from_the_leaving_atom": 110}, {"atoms": "Si2–H11", "group": "H", "length_ang": 1.5, "bond_order": 0.93, "charge": -0.13, "angle_from_the_leaving_atom": 112}], "other_changing_bonds": [{"atoms": "Si4–O5", "length_ang": 2.387, "bond_order": 0.15}]}, {"point": "intermediate 1", "what": "an intermediate with the bond whole", "molecules": "Si₄H₁₁O₂⁻ + H₂O", "free_energy_at_25_C_kJ_per_mol": {"ωB97M-V": 4.8, "PBE0-D3(BJ)": 8.2, "r²SCAN-D4": 0.2, "LC-ωPBE-D3(BJ)": 14.8, "CCSD(T)": 8.1, "ωB97M-V in C-PCM": -9.8}, "energy_without_thermal_terms_by_ωB97M-V_kJ_per_mol": -49.5, "centre": "Si2", "centre's_charge": -0.04, "centre's_neighbours": [{"atoms": "Si2–Si4", "group": "SiH₃(O), which leaves", "length_ang": 2.381, "bond_order": 0.89, "charge": 0.57}, {"atoms": "Si2–Si1", "group": "SiH₃", "length_ang": 2.344, "bond_order": 0.99, "charge": 0.39, "angle_from_the_leaving_atom": 120}, {"atoms": "Si2–Si3", "group": "SiH₃", "length_ang": 2.345, "bond_order": 1.01, "charge": 0.39, "angle_from_the_leaving_atom": 108}, {"atoms": "Si2–H11", "group": "H", "length_ang": 1.496, "bond_order": 0.95, "charge": -0.11, "angle_from_the_leaving_atom": 108}], "imaginary_modes_counted_as_real_per_cm": ["42i"]}, {"point": "saddle 2", "what": "Between the two ends of its descents, Si2–O5 forms, Si2–Si4 breaks and O5–O6 breaks.", "unstable_mode_per_cm": "301i", "that_mode_mostly_changes": ["O5–O6", "Si2–O5"], "free_energy_at_25_C_kJ_per_mol": {"ωB97M-V": 29.6, "PBE0-D3(BJ)": 24.0, "r²SCAN-D4": 0.9, "LC-ωPBE-D3(BJ)": 52.2, "CCSD(T)": 24.0, "ωB97M-V in C-PCM": 11.6}, "energy_without_thermal_terms_by_ωB97M-V_kJ_per_mol": -20.5, "centre": "Si2", "centre's_charge": -0.07, "centre's_neighbours": [{"atoms": "Si2–Si4", "group": "SiH₃(O), which leaves", "length_ang": 2.514, "bond_order": 0.62, "charge": 0.73}, {"atoms": "Si2–Si1", "group": "SiH₃", "length_ang": 2.341, "bond_order": 1.01, "charge": 0.38, "angle_from_the_leaving_atom": 117}, {"atoms": "Si2–Si3", "group": "SiH₃", "length_ang": 2.342, "bond_order": 1.0, "charge": 0.37, "angle_from_the_leaving_atom": 115}, {"atoms": "Si2–O5", "group": "O(O)(Si)", "length_ang": 2.592, "bond_order": 0.13, "charge": -0.58, "hydrogen_bonds_accepted": 0, "angle_from_the_leaving_atom": 40}, {"atoms": "Si2–H11", "group": "H", "length_ang": 1.505, "bond_order": 0.93, "charge": -0.14, "angle_from_the_leaving_atom": 107}], "other_changing_bonds": [{"atoms": "O5–O6", "length_ang": 1.572, "bond_order": 0.86}]}, {"point": "the products' complex", "molecules": "Si₃H₇O⁻ + SiH₄O + H₂O", "free_energy_at_25_C_kJ_per_mol": {"ωB97M-V": -487.7, "PBE0-D3(BJ)": -466.9, "r²SCAN-D4": -483.4, "LC-ωPBE-D3(BJ)": -475.0, "CCSD(T)": -494.0, "ωB97M-V in C-PCM": -500.5}, "energy_without_thermal_terms_by_ωB97M-V_kJ_per_mol": -541.9, "centre": "Si2", "centre's_charge": 0.73, "centre's_neighbours": [{"atoms": "Si2–Si4", "group": "SiH₃(O), which leaves", "length_ang": 4.298, "bond_order": 0, "charge": 1.02}, {"atoms": "Si2–Si1", "group": "SiH₃", "length_ang": 2.363, "bond_order": 0.93, "charge": 0.29}, {"atoms": "Si2–Si3", "group": "SiH₃", "length_ang": 2.364, "bond_order": 0.93, "charge": 0.3}, {"atoms": "Si2–O5", "group": "O", "length_ang": 1.616, "bond_order": 0.91, "charge": -1.06, "hydrogen_bonds_accepted": 2}, {"atoms": "Si2–H11", "group": "H", "length_ang": 1.502, "bond_order": 0.88, "charge": -0.18}], "imaginary_modes_counted_as_real_per_cm": ["12i"]}], "barrier": {"at_25_C_kJ_per_mol": {"ωB97M-V": 29.6, "PBE0-D3(BJ)": 35.0, "r²SCAN-D4": 27.9, "LC-ωPBE-D3(BJ)": 52.2, "CCSD(T)": 33.3, "ωB97M-V in C-PCM": 21.4}, "range_over_the_methods_kJ_per_mol": 30.8, "that_range_as_percent_of_ωB97M-V's_barrier": 104, "by_ωB97M-V_it_runs": "from the separate reactants to saddle 2", "its_parts_by_ωB97M-V_kJ_per_mol": {"energy_in_a_vacuum": -159.3, "the_continuum": 138.8, "zero_point_energy": 3.4, "thermal_enthalpy": 0.8, "minus_T_times_entropy": 45.9}, "the_same_rise_by_the_structures'_B3LYP-D4_kJ_per_mol": 41.4}, "rates": [{"celsius": 25, "barrier_by_ωB97M-V_kJ_per_mol": 29.6, "log10_of_the_rate_per_second_with_1_mol_per_L_of_etchant": {"ωB97M-V": 7.6, "PBE0-D3(BJ)": 6.7, "r²SCAN-D4": 7.9, "LC-ωPBE-D3(BJ)": 3.6, "CCSD(T)": 7.0, "ωB97M-V in C-PCM": 9.0}, "log10_of_the_dilute_rate_constant_from_the_separate_reactants_by_ωB97M-V_L_per_mol_s": 7.6}, {"celsius": 80, "barrier_by_ωB97M-V_kJ_per_mol": 38.5, "log10_of_the_rate_per_second_with_1_mol_per_L_of_etchant": {"ωB97M-V": 7.2, "PBE0-D3(BJ)": 6.4, "r²SCAN-D4": 7.5, "LC-ωPBE-D3(BJ)": 3.8, "CCSD(T)": 6.7, "ωB97M-V in C-PCM": 8.9}}], "other_minima": [{"point": "intermediate 2", "what": "an adduct", "molecules": "Si₄H₁₁O₂⁻ + H₂O", "free_energy_at_25_C_kJ_per_mol": {"ωB97M-V": 11.7, "PBE0-D3(BJ)": 17.6, "r²SCAN-D4": 9.5, "LC-ωPBE-D3(BJ)": 23.0, "CCSD(T)": 17.4, "ωB97M-V in C-PCM": -4.7}, "energy_without_thermal_terms_by_ωB97M-V_kJ_per_mol": -41.5, "centre": "Si2", "centre's_charge": 0.25, "centre's_neighbours": [{"atoms": "Si2–Si4", "group": "SiH₃, which leaves", "length_ang": 2.342, "bond_order": 0.96, "charge": 0.36}, {"atoms": "Si2–Si1", "group": "SiH₃", "length_ang": 2.343, "bond_order": 0.96, "charge": 0.36, "angle_from_the_leaving_atom": 119}, {"atoms": "Si2–Si3", "group": "SiH₃", "length_ang": 2.354, "bond_order": 0.94, "charge": 0.36, "angle_from_the_leaving_atom": 120}, {"atoms": "Si2–O5", "group": "O(O)", "length_ang": 1.925, "bond_order": 0.34, "charge": -0.57, "hydrogen_bonds_accepted": 1, "angle_from_the_leaving_atom": 96}, {"atoms": "Si2–H11", "group": "H", "length_ang": 1.59, "bond_order": 0.71, "charge": -0.28, "angle_from_the_leaving_atom": 88}]}], "net_reaction": {"about": "That bond's reaction with the neutral reagent, between separate molecules in the continuum with no explicit water, each at 1 mol/L but for water, which is pure. The path's own products may differ from these, as by taking up water. Against eight measured equilibria, ωB97M-V's net reactions are 28 kJ/mol (109%) too favourable for the four in which HF replaces a borate's OH, and 6 (47%) off on average for the rest.", "smiles": "OO + [SiH3][SiH]([SiH3])[SiH3] >> O + [SiH3]O[SiH]([SiH3])[SiH3]", "free_energy_at_25_C_kJ_per_mol": {"ωB97M-V": -477.9, "PBE0-D3(BJ)": -451.6, "r²SCAN-D4": -464.6, "LC-ωPBE-D3(BJ)": -467.2, "CCSD(T)": -485.8, "ωB97M-V in C-PCM": -480.0}, "energy_without_thermal_terms_by_ωB97M-V_kJ_per_mol": -492.1}, "other_saddles_or_held_points": {"about": "These are the structures' own B3LYP-D4 energies, with no thermal terms, above the reactants' complex. None is on the paths above.", "list": [{"between": ["the reactants' complex", "intermediate 2"], "is_a_saddle": true, "energy_kJ_per_mol": 4.3, "changing_bonds_ang": ["Si–O 2.22"]}, {"between": ["the products' complex", "intermediate 2"], "is_a_saddle": true, "energy_kJ_per_mol": 19.2, "changing_bonds_ang": ["Si–Si 2.47", "Si–O 2.49", "O–O 1.59"]}, {"between": ["the products' complex", "an intermediate with the bond broken and nothing in its place"], "is_a_saddle": true, "energy_kJ_per_mol": 24.3, "changing_bonds_ang": ["Si–O 2.92", "O–O 1.49"]}, {"between": ["intermediate 1", "an intermediate with the bond broken and nothing in its place"], "is_a_saddle": true, "energy_kJ_per_mol": 30.8, "changing_bonds_ang": ["Si–Si 2.74"]}]}, "starts_in_the_search": 9527, "series": ["Si–SiH₃, with H or SiH₃ on the centre, in which what changes is the number of SiH₃ groups on the centre", "SiH–SiH₃, with SiH₃ or GeH₃ on the centre, in which what changes is the number of GeH₃ groups on the centre", "MH with three M′H₃ groups, one of which leaves, in which what changes is the elements M and M′", "SiH–SiH₃, with SiH₃ or OSiH₃ on the centre, in which what changes is the number of OSiH₃ groups on the centre", "SiH(SiH₃)₂–SiH₃ with each etchant"], "structures_ang": {"the separate cluster": ["Si -0.854 -2.035 -0.219", "Si -0.554 0.232 0.304", "Si -0.176 1.452 -1.663", "Si 1.281 0.477 1.745", "H 0.366 -2.557 -0.890", "H -1.093 -2.835 1.012", "H -2.010 -2.222 -1.136", "H -1.780 0.748 0.977", "H 1.048 0.942 -2.337", "H 0.017 2.896 -1.365", "H -1.322 1.314 -2.602", "H 1.491 1.907 2.096", "H 1.077 -0.292 3.001", "H 2.510 -0.028 1.078"], "the reactants' complex": ["Si 1.833 -0.821 1.330", "Si 1.313 0.769 -0.308", "Si 1.144 -0.263 -2.407", "Si -0.618 1.953 0.234", "O -0.992 -0.737 0.198", "O -1.891 -0.984 -0.932", "O -2.552 -0.829 2.239", "H 3.196 -0.595 1.894", "H 0.882 -0.768 2.471", "H 1.819 -2.201 0.775", "H 2.471 1.721 -0.406", "H 0.900 -1.724 -2.287", "H 0.053 0.323 -3.232", "H 2.411 -0.088 -3.174", "H -1.748 1.713 -0.706", "H -1.058 1.754 1.638", "H -0.358 3.427 0.116", "H -1.927 -0.802 1.424", "H -2.115 -0.084 -1.229", "H -2.763 -1.765 2.361"], "saddle 1": ["Si 0.512 2.056 1.231", "Si -0.831 0.135 1.301", "Si -2.690 0.470 -0.089", "Si 0.378 -1.732 0.606", "O 0.618 -0.088 -1.109", "O -0.064 -0.526 -2.324", "O 3.132 -0.184 -1.740", "H 0.346 2.888 2.458", "H 0.167 2.918 0.069", "H 1.955 1.709 1.132", "H -1.356 -0.021 2.697", "H -3.193 -0.810 -0.660", "H -2.370 1.380 -1.219", "H -3.817 1.083 0.671", "H 0.156 -2.782 1.677", "H 1.857 -1.592 0.631", "H -0.143 -2.458 -0.591", "H 3.518 -0.850 -1.153", "H -0.323 -1.441 -2.104", "H 2.147 -0.158 -1.481"], "intermediate 1": ["Si -2.029 -0.432 -1.356", "Si -1.117 0.000 0.760", "Si -0.356 -2.047 1.611", "Si 0.644 1.587 0.979", "O 0.817 1.353 -0.913", "O 1.884 2.196 -1.464", "O 2.066 -0.974 -1.589", "H -2.467 0.822 -2.030", "H -3.223 -1.324 -1.282", "H -1.038 -1.100 -2.241", "H -2.246 0.420 1.647", "H 0.314 -1.876 2.930", "H 0.644 -2.645 0.682", "H -1.445 -3.049 1.790", "H 0.359 1.658 2.514", "H 0.435 3.057 0.759", "H 2.067 1.154 1.161", "H 1.565 -0.162 -1.317", "H 1.427 3.044 -1.602", "H 1.699 -1.682 -1.040"], "saddle 2": ["Si -0.900 0.217 -2.878", "Si 0.509 -0.640 -1.216", "Si 2.005 1.084 -0.694", "Si -0.595 -1.718 0.768", "O -1.001 -0.015 0.796", "O -1.835 0.500 2.026", "O 0.436 1.542 3.240", "H -1.588 1.447 -2.391", "H -1.972 -0.755 -3.244", "H -0.216 0.586 -4.153", "H 1.323 -1.709 -1.895", "H 1.267 2.358 -0.459", "H 3.037 1.371 -1.733", "H 2.748 0.788 0.568", "H -1.470 -1.959 2.012", "H -1.183 -2.818 -0.079", "H 0.709 -2.235 1.308", "H 1.158 1.138 2.736", "H -2.048 -0.356 2.453", "H -0.383 1.174 2.834"], "the products' complex": ["Si 2.111 -0.712 1.014", "Si 1.132 -0.462 -1.122", "Si -0.342 -2.290 -1.391", "Si -2.377 0.946 0.923", "O 0.396 0.966 -1.302", "O 1.135 2.909 0.343", "O -2.063 1.029 -0.685", "H 1.111 -0.447 2.088", "H 3.257 0.213 1.248", "H 2.620 -2.099 1.222", "H 2.234 -0.689 -2.116", "H -1.116 -2.204 -2.664", "H 0.407 -3.580 -1.417", "H -1.335 -2.384 -0.285", "H -3.848 1.022 1.103", "H -1.886 -0.322 1.528", "H -1.743 2.070 1.669", "H 0.519 2.851 1.087", "H 0.854 2.173 -0.279", "H -1.066 1.009 -0.963"], "intermediate 2": ["Si 1.959 1.678 -0.785", "Si 0.286 0.493 0.350", "Si -1.835 1.455 0.693", "Si 0.847 -1.532 1.386", "O -0.448 -0.307 -1.239", "O 0.522 -1.147 -1.941", "O -2.410 -2.098 -0.688", "H 1.750 3.146 -0.608", "H 3.305 1.382 -0.211", "H 2.068 1.449 -2.258", "H 0.748 1.229 1.682", "H -2.357 1.025 2.024", "H -1.686 2.939 0.767", "H -2.924 1.191 -0.292", "H 0.096 -1.661 2.671", "H 0.592 -2.792 0.628", "H 2.293 -1.546 1.759", "H 0.828 -0.560 -2.654", "H -1.945 -2.896 -0.396", "H -1.687 -1.447 -0.887"]}, "run_times": ["search by a learned potential (OrbMol-v2) plus a model of solvation, 3 runs (14 to 20 atoms): 27 to 1,391 s each on 16 vCPUs (AMD EPYC).", "convergence of saddles, with the descents to their ends, by B3LYP-D4 in C-PCM water, in PySCF, 6 runs (20 atoms): 425 to 856 s each on 8 vCPUs (AMD EPYC, Intel Xeon).", "relaxation of the lowest candidates by B3LYP-D4 in C-PCM water, in PySCF, 4 runs (20 atoms): 214 to 352 s each on 8 vCPUs (AMD EPYC, Intel Xeon).", "vibrations by B3LYP-D4 in C-PCM water, in PySCF, 8 runs (14 to 20 atoms): 98 to 438 s each on 16 vCPUs (AMD EPYC, Intel Xeon).", "def2-TZVPD single points in PySCF, in four functionals in SMD water, and in ωB97M-V also in C-PCM and a vacuum, 15 runs (3 to 20 atoms): 18 to 439 s each on 4 vCPUs (AMD EPYC).", "relaxation of the lowest candidates by B3LYP-D4 in C-PCM water, in PySCF, 5 runs (3 to 15 atoms): 17 to 197 s each on 4 vCPUs (AMD EPYC).", "search by a learned potential (OrbMol-v2) plus a model of solvation, 3 runs (3 to 6 atoms): 10 to 418 s each on 4 vCPUs (AMD EPYC).", "vibrations by B3LYP-D4 in C-PCM water, in PySCF, 3 runs (3 to 6 atoms): 7 to 28 s each on 4 vCPUs (AMD EPYC)."]}